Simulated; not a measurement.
{"formula": "CaAu4Ga2", "space_group": "I4/mmm", "property": "Mössbauer parameters", "of": {"nucleus": "197Au"}, "method": {"name": "r²SCAN", "program": "dft", "known_error": "Those of linear gold(I) were 11 to 38% too small, and those of square-planar gold(III) up to 1.9 mm/s off, most of all where the measured one is near zero."}, "notes": ["Spin–orbit coupling is left out, which can move the gradients at and beside Au. In our tests it moved some heavy elements' by next to nothing, and Bi's in Bi₂Se₃ by over half.", "Where the asymmetry is near 1, the signs and Vzz's axis say little.", "The line was fitted to shifts from −1.47 to +2.45 mm/s, so one outside that range may be further off."], "values": {"sites": {"Au": {"isomer_shift_mm_per_s": null, "quadrupole_splitting_mm_per_s": 1.24, "Vzz_1e21_V_per_m2": 10.4, "asymmetry": 0.85, "Vzz_axis": "at right angles to c (towards a neighbouring Ca)"}}}, "structure": {"cell": {"a": 6.971, "c": 5.37}, "sites": [["Ca", "2a", 0, 0, 0], ["Au", "8h", 0.2997, 0.2997, 0], ["Ga", "4d", 0, 0.5, 0.25]], "relaxed_in": "r²SCAN", "starting_structure": "a calculated one from the Alexandria database"}, "ground_state": {"method": "r²SCAN", "program": "dft", "energy_above_hull_meV_per_atom": 68, "magnetic_order": "none"}, "notes_on_the_results": {"notes": ["The parameters are for atoms at rest. Velocities are for the γ ray of 77.3 keV. The splitting has the sign of eQVzz, for the ground level's tabulated quadrupole moment Q of +547 mb (Stone, IAEA, INDC(NDS)-0833, 2021).", "At Au the isomer shift comes out as +2.81 mm/s.", "By Löwdin's projections in the DFT code, Au's d orbitals hold 9.67 electrons, and dxy + dx²−y² − (dxz + dyz)/2 − dz² is −0.04, with z along the axis of Vzz. These counts move charge from anions to cations, so they compare only between sites with like neighbours, and to about 0.03 electron. A positive imbalance makes Vzz more positive, but uneven p orbitals, which aren't counted, often outweigh it.", "The isomer shift is against a source in Pt, from the density at the nucleus by a straight line that is fitted to the measured shifts of 12 sites. It misses those by nearly a fifth of their range, so the shift isn't given as a value.", "The remaining notes are on the crystal's structure and ground state.", "The crystal's relaxation began in space group Immm with 7 atoms in the primitive cell, and ended within 0.03 Å of the higher symmetry of space group I4/mmm."]}, "run_times": {"this_property": ["r²SCAN single point with electric field gradients (7 atoms, 3,072 k-points): 2.8 min on 4 vCPUs (Intel Xeon).", "r²SCAN single point with electric field gradients on a coarser k-mesh as a check (7 atoms, 1,536 k-points): 68 s on 4 vCPUs (Intel Xeon).", "r²SCAN single point (7 atoms, 9×9×9 k-mesh): 24 s on 4 vCPUs (Intel Xeon).", "Together these used 17 vCPU-minutes."]}}